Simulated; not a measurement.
{"formula": "CaCu2O3", "space_group": "Pmmn", "property": "magnetic ordering temperature, exchange couplings and magnons", "method": {"name": "r²SCAN linear response, with a classical Monte Carlo", "program": "Our DFT code and UppASD 6.0.2"}, "notes": ["These values belong to the calculated collinear order, which may well not be the real one, and another order would have others.", "The spins are turned slightly, with all the electrons free to relax, and the energy is mapped on E = −Σ J e·e over pairs of unit vectors, so a positive J favours parallel spins.", "The model leaves out anisotropy, which can hold a collinear order against a small gain.", "The Curie–Weiss temperature is much rougher than an ordering temperature, and can have the wrong sign where couplings compete.", "A coupling's neighbours are the number of such pairs that an atom of its first site has, on average.", "With the same couplings, quantum spins S would have mean-field and Curie–Weiss temperatures (S + 1)/S times as large as these classical ones.", "The remaining notes are on the crystal's structure and ground state.", "r²SCAN can choose the wrong magnetic order, or give one to a crystal that really has none."], "caution": "The crystal's structure or ground state is in some doubt; see the notes after the results.", "values": {"neel_temperature_K": null, "mean_field_temperature_K": 431, "curie_weiss_temperature_K": -309, "model_keeps_the_order": false, "magnon_bandwidth_meV": null, "mean_spins_with_what_they_induce_μB": {"Cu": 0.68}, "chief_couplings": [{"pair": "Cu–Cu", "distance_Å": 2.8, "neighbours": 2, "spins": "half opposed", "J_meV": 3.4}, {"pair": "Cu–Cu", "distance_Å": 3.39, "neighbours": 1, "spins": "opposed", "J_meV": 1.2}, {"pair": "Cu–Cu", "distance_Å": 3.52, "neighbours": 2, "spins": "opposed", "J_meV": -0.18}, {"pair": "Cu–Cu", "distance_Å": 3.76, "neighbours": 2, "spins": "half opposed", "J_meV": -0.08}, {"pair": "Cu–Cu", "distance_Å": 4.05, "neighbours": 2, "spins": "opposed", "J_meV": -48.5}, {"pair": "Cu–Cu", "distance_Å": 5.28, "neighbours": 2, "spins": "parallel", "J_meV": 1.8}, {"pair": "Cu–Cu", "distance_Å": 8.09, "neighbours": 2, "spins": "parallel", "J_meV": 4.6}]}, "structure": {"origin_choice": 2, "cell": {"a": 4.046, "b": 10.243, "c": 3.524}, "sites": [["Ca", "2a", 0.25, 0.25, 0.1167], ["Cu", "4e", 0.25, 0.5846, 0.3767], ["O", "2b", 0.25, 0.75, 0.1516], ["O", "4e", 0.25, 0.0844, 0.5912]], "relaxed_in": "r²SCAN", "starting_structure": "a calculated one from the Materials Project"}, "measured": ["The measured magnetic order is antiferromagnetic, at 12 K, by neutron diffraction, on a single crystal (Kiryukhin et al., arXiv:cond-mat/0009158, 2000).", "The measured Néel temperature is 25.7 K, by neutron diffraction, on a single crystal (Kiryukhin et al., arXiv:cond-mat/0009158, 2000).", "A real order can be non-collinear, or repeat over a longer distance than any of the few arrangements that are calculated."], "ground_state": {"method": "r²SCAN", "program": "our DFT code", "energy_above_hull_meV_per_atom": 36, "magnetic_order": "antiferromagnetic"}, "notes_on_the_results": {"notes": ["In this calculation it is an insulator.", "All of one atom's couplings add up to: Cu +112 meV. In such a sum each counts as positive where it favours this order. The model fades them out between 7 and 14 Å, and each sum is of the faded ones, though the chief couplings are given whole. In the model, parallel spins lie 96 meV per spin above this order, with the structure held.", "Cooling periodic samples in UppASD finds nothing that counts as another order, but minimising the model's energy in our own scripts finds a coplanar state, such as a spiral, 0.07 meV per spin below this order. That gain is 0.1% of that state's energy. In that state the Cu–Cu pairs at 2.80 Å that are opposed in this order have a mean cosine of +0.02, and the Cu–Cu pairs at 2.80 Å that are parallel in this order have a mean cosine of +0.02.", "In a classical Monte Carlo (UppASD) a sample that wasn't shaped for the lower state orders at 89 K, against 431 K in mean field. Since that state isn't the collinear order that was calculated, only the mean-field figure, which is nearly the same for both, is given as a value. Its couplings of over a twentieth of the strongest join the spins only into chains. The Monte Carlo's figure then rests on what little holds the order together, and on the shape of the sample that was simulated, so it isn't given as a value. Whether and where the real crystal orders would also depend on quantum fluctuations and on the anisotropy, which is left out.", "The response is on a k-mesh of 64 points, with a smearing of 0.05 eV.", "On Cu, r²SCAN's magnons are probably too high, as Sr₂CuO₂Cl₂'s are by nearly half.", "The remaining notes are on the crystal's structure and ground state.", "An estimate puts this formula's other structure higher. It rests on a stored DFT result in VASP's r²SCAN, shifted by a fit to the scale of our DFT code's r²SCAN. Only the shift depends on a structure that a learned potential relaxed.", "Without a U, the gap in r²SCAN of a compound with moments on an open d shell can be several times too narrow."]}, "run_times": {"this_property": ["Our DFT code, r²SCAN single point (24 atoms, 48 k-points, spin-polarised, light settings): 12 s on 16 vCPUs (AMD EPYC).", "Our DFT code, r²SCAN single point with exchange couplings (24 atoms, 64 k-points, spin-polarised): 2.4 min on 16 vCPUs (Intel Xeon).", "UppASD, classical Heisenberg Monte Carlo temperature scan with the model's ground state and spin waves (8 spins and 1,252 couplings per cell, supercells of some thousands of spins): 3.0 min on 2 vCPUs (AMD EPYC).", "Together these used 48 vCPU-minutes."]}}